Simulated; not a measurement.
{"material": "amorphous Si₀.₆Zr₀.₄O₁.₇₁N₀.₁₉ on 4H-SiC", "family": "amorphous insulators on GaN and silicon carbide", "design": {"channel": "4H-SiC", "host": "Si", "guest": "Zr", "share": 0.4, "nitrogen": 0.1}, "what": "one cell of amorphous Si₀.₆Zr₀.₄O₁.₇₁N₀.₁₉", "formula": "Zr15N8O64Si23", "method": "Quenched from the melt with the learned potential PET-MAD, which also gave the vibrations, and relaxed with its cell in r²SCAN (our DFT code). The gap with vibrations is from one snapshot, so its difference from the gap at rest is noisy. A gap is at Γ. It passes over one filled level for every 20 anions, and up to as many empty ones that are spread over fewer than ten atoms. The optical permittivity is from r²SCAN in VASP.", "check_against_measurements": {"summary": "Barriers for holes were compared with 18 photoemission values from three groups, mostly of simple oxides on GaN. A change of insulator within one group's values was 0.63 eV off, against 1.03 eV for predicting no change, but among the metal oxides alone it was hardly better than predicting no change. Barriers for electrons failed the same check (1.6 eV off, no better than no change), and oxynitrides, the interface's own dipole and the other properties are unchecked.", "properties": {"barrier for holes": {"bar": "missed, with an error in a change of 0.63 eV, where 0.5 was allowed and predicting no change gives 1.03", "least_change_taken_as_resolved": "0.65 eV"}}, "failed": {"barrier for electrons": "an error in a change of 1.63 eV, against a bar of 0.50 and 1.60 for predicting no change"}}, "known_limit": "Against 12 measured cases on GaN and SiC, ten of this method's conduction edges were within about 0.8 eV, as often high as low. MgO's was about 3 eV too low, and that of an oxide of Al and Ti 1.5 eV too high. So a change in the barrier for electrons between insulators was no better than predicting none.", "caveats": ["By our own rule, a cell is partly crystallised if its cations' strongest Bragg peak is over half a perfect crystal's. Glassy ones have 0.15 to 0.4 of it, and some lie between.", "The hybrid's gaps of these glasses can miss those of real films by about 2 eV either way. Silica's is 9.9 eV against a measured 8.9 (Afanas'ev and Stesmans, 2000), and MgO's barriers on GaN are 2.3 eV for holes and 0.1 for electrons, against a measured 1.2 and 2.8 (Supardan and colleagues, 2019)."], "quench_ps": 14.1, "partly_crystallised": false, "density_g_cm3": 3.357, "optical_permittivity_zz": 3.081, "gap_ev": {"r2scan": 4.109, "hse06": 5.171, "dielectric_dependent_pbe0": 6.63, "dielectric_dependent_pbe0_with_vibrations": 6.831}, "cations": {"Si": {"anions_around": 4.0, "median_bond_angstrom": 1.633}, "Zr": {"anions_around": 5.667, "median_bond_angstrom": 2.108}}, "largest_force_left_ev_angstrom": 0.046, "structure_from_learned_potential": {"lattice_angstrom": [[11.659, 0.0, 0.0], [0.0, 11.659, 0.0], [0.0, 0.0, 11.659]], "sites_fractional": [["Si", 0.5896, 0.2262, 0.6691], ["O", 0.6188, 0.9223, 0.0112], ["O", 0.6912, 0.3482, 0.2161], ["Zr", 0.0092, 0.4462, 0.8022], ["O", 0.691, 0.0831, 0.1802], ["Zr", 0.7605, 0.9783, 0.9558], ["O", 0.1269, 0.7069, 0.3206], ["O", 0.9176, 0.0583, 0.5256], ["O", 0.3779, 0.7679, 0.3953], ["O", 0.0776, 0.9549, 0.8994], ["O", 0.0333, 0.5579, 0.5344], ["O", 0.1769, 0.7425, 0.9328], ["O", 0.4328, 0.3925, 0.2933], ["Zr", 0.4565, 0.9309, 0.0759], ["O", 0.2532, 0.2247, 0.5702], ["Si", 0.591, 0.9074, 0.488], ["O", 0.099, 0.1135, 0.7443], ["Zr", 0.238, 0.3862, 0.992], ["O", 0.151, 0.5324, 0.8409], ["O", 0.4677, 0.8745, 0.7949], ["Zr", 0.2795, 0.7464, 0.251], ["O", 0.3971, 0.7536, 0.0939], ["O", 0.6878, 0.9146, 0.5929], ["Zr", 0.0652, 0.8412, 0.0215], ["O", 0.0006, 0.8565, 0.4639], ["Si", 0.3077, 0.6525, 0.6256], ["N", 0.5212, 0.6424, 0.9252], ["Si", 0.8705, 0.2118, 0.9258], ["O", 0.5114, 0.584, 0.3718], ["Zr", 0.2908, 0.9045, 0.507], ["O", 0.6798, 0.4788, 0.8616], ["N", 0.4498, 0.6638, 0.5926], ["O", 0.5002, 0.5517, 0.1409], ["Si", 0.4502, 0.1869, 0.9008], ["Si", 0.4859, 0.6931, 0.4532], ["O", 0.1256, 0.093, 0.1993], ["Si", 0.8931, 0.5655, 0.547], ["Si", 0.0133, 0.0171, 0.7964], ["O", 0.3058, 0.3078, 0.1242], ["O", 0.3191, 0.6566, 0.7711], ["O", 0.8856, 0.4516, 0.1521], ["O", 0.1139, 0.3199, 0.8676], ["Si", 0.217, 0.9897, 0.2177], ["N", 0.9598, 0.9237, 0.6949], ["O", 0.2991, 0.2244, 0.3423], ["Zr", 0.2001, 0.242, 0.735], ["Si", 0.9812, 0.3557, 0.1251], ["O", 0.0951, 0.4152, 0.0733], ["O", 0.8715, 0.4718, 0.6563], ["O", 0.5436, 0.9103, 0.2241], ["Si", 0.6589, 0.6103, 0.8984], ["Si", 0.6603, 0.9725, 0.2565], ["O", 0.5823, 0.3639, 0.6646], ["Si", 0.2051, 0.2493, 0.4417], ["O", 0.1022, 0.3826, 0.658], ["N", 0.3145, 0.5542, 0.9885], ["Si", 0.2368, 0.6283, 0.8893], ["O", 0.7366, 0.2174, 0.681], ["N", 0.5134, 0.1557, 0.7704], ["O", 0.6743, 0.6904, 0.7762], ["O", 0.3258, 0.2547, 0.8667], ["Zr", 0.8296, 0.3886, 0.307], ["Si", 0.1356, 0.466, 0.5478], ["O", 0.527, 0.2722, 0.9783], ["O", 0.0967, 0.1668, 0.4092], ["O", 0.5862, 0.1375, 0.5629], ["O", 0.9025, 0.9562, 0.07], ["O", 0.486, 0.197, 0.2084], ["Zr", 0.7633, 0.1277, 0.5117], ["Si", 0.8775, 0.6795, 0.9504], ["N", 0.4637, 0.9407, 0.5506], ["O", 0.3479, 0.0121, 0.1882], ["O", 0.8354, 0.5144, 0.4326], ["O", 0.6537, 0.0013, 0.3976], ["O", 0.9196, 0.5801, 0.8635], ["Si", 0.0126, 0.9605, 0.5607], ["O", 0.9455, 0.2534, 0.0322], ["Si", 0.8946, 0.9503, 0.2097], ["Si", 0.3782, 0.2762, 0.2395], ["O", 0.8531, 0.6885, 0.5997], ["Si", 0.0746, 0.8318, 0.3494], ["N", 0.9822, 0.2893, 0.2544], ["Si", 0.0305, 0.158, 0.2857], ["O", 0.9967, 0.8598, 0.2359], ["O", 0.3169, 0.5838, 0.2566], ["O", 0.7489, 0.6496, 0.995], ["O", 0.8712, 0.3228, 0.8381], ["Zr", 0.6247, 0.2322, 0.1188], ["O", 0.9664, 0.7062, 0.05], ["O", 0.2502, 0.5345, 0.5854], ["Zr", 0.8117, 0.8203, 0.7071], ["O", 0.7464, 0.1638, 0.9715], ["O", 0.7093, 0.9534, 0.7935], ["O", 0.5969, 0.777, 0.4406], ["N", 0.2018, 0.9137, 0.3439], ["Zr", 0.7404, 0.3918, 0.7329], ["O", 0.9233, 0.0655, 0.2827], ["O", 0.2377, 0.765, 0.5884], ["Si", 0.4343, 0.623, 0.0394], ["O", 0.429, 0.0651, 0.9665], ["O", 0.909, 0.0927, 0.8594], ["Si", 0.4425, 0.5254, 0.2662], ["O", 0.1503, 0.985, 0.5653], ["O", 0.1626, 0.384, 0.4405], ["O", 0.79, 0.2579, 0.4241], ["Zr", 0.5525, 0.9925, 0.7071], ["O", 0.86, 0.8056, 0.881], ["O", 0.775, 0.8932, 0.2483], ["Zr", 0.4977, 0.716, 0.7632], ["O", 0.1959, 0.8761, 0.13]]}, "structure_after_r2scan": {"lattice_angstrom": [[11.763, 0.247, 0.058], [0.247, 11.486, -0.037], [0.058, -0.037, 11.538]], "sites_fractional": [["Si", 0.5889, 0.2337, 0.6693], ["O", 0.6216, 0.9191, 0.0088], ["O", 0.6848, 0.3501, 0.217], ["Zr", 0.0091, 0.4485, 0.8025], ["O", 0.6947, 0.0768, 0.1711], ["Zr", 0.7591, 0.9852, 0.9607], ["O", 0.1322, 0.7034, 0.3197], ["O", 0.9168, 0.0607, 0.529], ["O", 0.383, 0.7686, 0.3917], ["O", 0.0789, 0.9567, 0.9054], ["O", 0.0348, 0.5614, 0.5303], ["O", 0.1717, 0.7393, 0.9301], ["O", 0.4356, 0.3809, 0.2977], ["Zr", 0.4598, 0.9278, 0.0725], ["O", 0.2514, 0.2143, 0.57], ["Si", 0.5906, 0.9064, 0.487], ["O", 0.0946, 0.1142, 0.746], ["Zr", 0.2344, 0.386, 0.9947], ["O", 0.155, 0.5268, 0.8401], ["O", 0.4702, 0.8741, 0.7966], ["Zr", 0.2831, 0.7424, 0.2495], ["O", 0.4002, 0.7482, 0.0952], ["O", 0.6849, 0.9122, 0.5931], ["Zr", 0.0629, 0.8401, 0.0262], ["O", 0.003, 0.8554, 0.4658], ["Si", 0.3114, 0.6488, 0.6225], ["N", 0.5217, 0.6376, 0.9229], ["Si", 0.8689, 0.2183, 0.9254], ["O", 0.5192, 0.5775, 0.366], ["Zr", 0.2927, 0.9064, 0.5065], ["O", 0.6896, 0.4749, 0.8652], ["N", 0.4518, 0.6568, 0.588], ["O", 0.5011, 0.536, 0.1362], ["Si", 0.4481, 0.1918, 0.9021], ["Si", 0.4903, 0.6894, 0.4489], ["O", 0.1187, 0.0914, 0.1964], ["Si", 0.8958, 0.5706, 0.5459], ["Si", 0.0135, 0.0173, 0.8005], ["O", 0.3056, 0.3049, 0.1272], ["O", 0.3221, 0.6533, 0.7691], ["O", 0.8784, 0.4601, 0.1528], ["O", 0.1098, 0.3187, 0.8707], ["Si", 0.2142, 0.9871, 0.2155], ["N", 0.9619, 0.9227, 0.6996], ["O", 0.3005, 0.2123, 0.3417], ["Zr", 0.1981, 0.2381, 0.7363], ["Si", 0.9769, 0.3614, 0.1266], ["O", 0.091, 0.4187, 0.0785], ["O", 0.8765, 0.4762, 0.6546], ["O", 0.5466, 0.9091, 0.2215], ["Si", 0.6612, 0.609, 0.9006], ["Si", 0.6611, 0.9695, 0.2535], ["O", 0.5835, 0.374, 0.6633], ["Si", 0.2049, 0.2426, 0.4406], ["O", 0.1046, 0.384, 0.6569], ["N", 0.3155, 0.5507, 0.9879], ["Si", 0.2382, 0.6242, 0.8859], ["O", 0.7352, 0.2191, 0.6813], ["N", 0.5123, 0.1646, 0.77], ["O", 0.6753, 0.689, 0.7769], ["O", 0.3215, 0.2569, 0.8691], ["Zr", 0.821, 0.3966, 0.3061], ["Si", 0.1385, 0.4669, 0.5456], ["O", 0.5191, 0.2781, 0.9817], ["O", 0.0953, 0.1666, 0.4088], ["O", 0.5871, 0.1426, 0.5622], ["O", 0.9012, 0.9613, 0.0726], ["O", 0.4883, 0.184, 0.2056], ["Zr", 0.7616, 0.13, 0.5084], ["Si", 0.8733, 0.6851, 0.9558], ["N", 0.4639, 0.9417, 0.5524], ["O", 0.3434, 0.0071, 0.1839], ["O", 0.8341, 0.5225, 0.4333], ["O", 0.6515, 0.0007, 0.3955], ["O", 0.9204, 0.5881, 0.8629], ["Si", 0.0129, 0.9599, 0.5644], ["O", 0.9428, 0.2603, 0.0312], ["Si", 0.8937, 0.9522, 0.2132], ["Si", 0.3796, 0.2668, 0.2404], ["O", 0.8548, 0.6965, 0.5992], ["Si", 0.078, 0.8306, 0.3502], ["N", 0.9742, 0.2925, 0.2557], ["Si", 0.0252, 0.1591, 0.2873], ["O", 0.0005, 0.8617, 0.2361], ["O", 0.3222, 0.5772, 0.2592], ["O", 0.7468, 0.6523, 0.9984], ["O", 0.8743, 0.3243, 0.831], ["Zr", 0.6227, 0.2351, 0.1168], ["O", 0.9617, 0.7087, 0.055], ["O", 0.2517, 0.5324, 0.5824], ["Zr", 0.8124, 0.8274, 0.7098], ["O", 0.7445, 0.1769, 0.9716], ["O", 0.7089, 0.9654, 0.7941], ["O", 0.5989, 0.773, 0.4391], ["N", 0.2006, 0.9127, 0.3437], ["Zr", 0.7435, 0.3956, 0.7248], ["O", 0.9187, 0.0684, 0.2888], ["O", 0.2413, 0.7655, 0.5856], ["Si", 0.4349, 0.6146, 0.0373], ["O", 0.4316, 0.0664, 0.9637], ["O", 0.9062, 0.0933, 0.8634], ["Si", 0.4473, 0.5144, 0.2653], ["O", 0.1485, 0.9842, 0.5673], ["O", 0.1665, 0.3815, 0.4377], ["O", 0.7873, 0.2664, 0.4282], ["Zr", 0.5508, 0.9953, 0.7103], ["O", 0.8527, 0.8136, 0.8876], ["O", 0.7792, 0.8893, 0.2512], ["Zr", 0.5007, 0.7125, 0.7589], ["O", 0.1961, 0.8712, 0.1284]]}, "run_times": ["r²SCAN and HSE06 on the channel's crystal in our DFT code (8 atoms): 8 s on 16 vCPUs (Intel Xeon).", "melt, quench and vibrations of the glass with PET-MAD, 6 runs (110 atoms): 1,999 to 2,077 s each on 4 vCPUs (AMD EPYC).", "r²SCAN relaxation of the glass in our DFT code, 6 runs (110 atoms): 209 to 580 s each on 16 vCPUs (Intel Xeon).", "levels of the glass in our DFT code, once with HSE06 and twice with dielectric-dependent PBE0, 6 runs (110 atoms): 206 to 447 s each on 16 vCPUs (AMD EPYC, Intel Xeon).", "melt and quench of the insulator on the channel with PET-MAD, 10 runs (281 atoms): 1,031 to 1,779 s each on 16 vCPUs (AMD EPYC).", "r²SCAN relaxation of the stack in our DFT code, 10 runs (377 atoms): 197 to 498 s each on 16 vCPUs (AMD EPYC, Intel Xeon)."]}